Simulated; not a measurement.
{"formula": "PuNF", "space_group": "P4/nmm", "property": "band gap", "method": {"name": "HSE06, without phonons or spin–orbit coupling", "program": "dft", "known_error": "We have no test on such magnets, and in our tests on four magnetic dioxides of actinides HSE06 missed the measured gap by 0.3 eV on average."}, "notes": ["HSE06 with spin–orbit coupling isn't set up here for magnets.", "Spin–orbit coupling, which is left out, splits a partly filled f shell, and may change this gap markedly.", "The remaining notes are on the crystal's structure and ground state.", "A partly filled 5f shell has several states in r²SCAN, and a calculation can end in one that is up to 0.1 eV per atom above the lowest, with another gap and another ranking of the magnetic orders.", "r²SCAN puts the filled 5f levels of plutonium too high and the empty ones too low, so the real gap may be much wider than r²SCAN's, as it was by 1.5 to 2 eV in our tests of three dioxides.", "r²SCAN can choose the wrong magnetic order, or give one to a crystal that really has none."], "caution": "The crystal's structure or ground state is in some doubt; see the notes after the results.", "structure": {"origin_choice": 2, "cell": {"a": 3.871, "c": 5.681}, "sites": [["Pu", "2c", 0.25, 0.25, 0.2037], ["N", "2a", 0.75, 0.25, 0], ["F", "2b", 0.75, 0.25, 0.5]], "relaxed_in": "r²SCAN", "starting_structure": "a guess, made by putting other elements into another crystal's structure, and relaxing or resizing it with learned potentials"}, "values": {"band_gap_eV": 1.68, "gap_type": "direct", "valence_top_at": "M", "conduction_bottom_at": "M", "least_direct_gap_eV": 1.68, "band_gap_with_spin_orbit_eV": null}, "ground_state": {"method": "r²SCAN", "program": "dft", "energy_above_hull_meV_per_atom": null, "band_gap_eV": 0.55, "magnetic_order": "ferromagnetic"}, "notes_on_the_results": {"notes": ["Both edges belong to the majority spin.", "The ground state has less symmetry than the structure that is given, so an edge may lie at only some of the k-points that this structure makes equivalent.", "The remaining notes are on the crystal's structure and ground state.", "The ground state's moments on plutonium are the spins alone, without the orbital moments that spin–orbit coupling brings. The real moments on plutonium, and their order, may be quite different, or they may vanish.", "The f electrons can settle in several states here, and a plain start needn't reach the lowest. So after a first relaxation and search of the magnetic orders, the DFT code searched for it, on coarse settings and with no symmetry imposed. The r²SCAN structure and order were then found again, starting from that search's orbitals, which may have less symmetry than the structure that is given. A lower state may still exist, as in a larger cell. The crystal isn't compared with competing phases, since their orbitals weren't searched in that way. The ground state wasn't run with spin–orbit coupling, since such a run can't be started from chosen orbitals here."]}, "run_times": {"this_property": ["HSE06 single point with band energies, 4 runs (6 atoms, 108 k-points, spin-polarised): from 1.8 min to 28 min (both of those: bands at 8 k-points) on 16 vCPUs (Intel Xeon), summing to 35 min.", "PBEsol+U single point (6 atoms, 32 k-points, spin-polarised): 9 s on 4 vCPUs (Intel Xeon).", "PBEsol+U single point (6 atoms, 32 k-points, spin-polarised): 4 s on 16 vCPUs (Intel Xeon).", "PBEsol+U search for the lowest filling of the orbitals (6 atoms, 32 k-points, spin-polarised, light settings): 58 s on 4 vCPUs (Intel Xeon).", "Together these used 9.5 vCPU-hours."]}}